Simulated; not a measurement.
{"formula": "Sr3Ir2C", "space_group": "C2/c", "property": "surface energy and work function", "of": {"face": "(1 3 1)", "termination": "Sr (out of Sr3Ir2C), with Sr2Ir2C (out of Sr3Ir2C) at 2.22 Å and Sr3Ir2C at 2.63 Å beneath it as cut"}, "method": {"name": "r²SCAN on a slab", "program": "dft", "known_error": "In our r²SCAN tests, work functions were 0.2 eV too low on average and up to 0.7 (37 faces of 16 crystals), and five elements' mean surface energies within 21% of measurement; compounds' are untested."}, "notes": ["The surface stress is rough: in our test on one face of a metal, it went from 0.8 to 1.9 N/m with the mesh and the thickness.", "The cut isn't flat, but goes round some atoms.", "The cut breaks 20.9 Sr–Ir (3.06 to 3.52 Å) and 1.7 Sr–C (2.87 Å) bonds per nm², besides 3.5 Sr–C (3.55 Å) contacts, for the two new faces together.", "The slab is bare and stoichiometric. A learned potential (PET-OMat) chose its cut and starting positions, from which r²SCAN relaxed it. A reconstruction may have been missed, and no other thickness was tried.", "The values leave out spin–orbit coupling."], "caution": "Some of these results are doubtful; see the notes after them.", "structure": {"cell": {"a": 9.406, "b": 8.826, "c": 7.206, "beta": 100.48}, "sites": [["Sr", "4e", 0, 0.1071, 0.25], ["Sr", "8f", 0.1728, 0.4292, 0.9889], ["Ir", "8f", 0.1608, 0.2296, 0.6273], ["C", "4e", 0, 0.7816, 0.25]], "relaxed_in": "r²SCAN", "starting_structure": "a calculated one from the Alexandria database", "slab": {"atoms": 60, "thickness_A": 12.8, "surface_cell": {"a": 9.01, "b": 12.85, "gamma": 83.1}}}, "values": {"surface_energy_J_per_m2": 0.76, "work_function_eV": 2.59, "tensile_surface_stress_averaged_over_directions_N_per_m": 1.5, "outer_atoms_move_out_from_slab_middle_A": {"Sr": -0.46}}, "ground_state": {"method": "r²SCAN", "program": "dft", "energy_above_hull_meV_per_atom": 26, "magnetic_order": "none"}, "notes_on_the_results": {"notes": ["Relaxing moves Sr atoms by up to 2.9 Å, so the values are of a face that has rearranged, and may no longer end as it was cut.", "Another cut of this face gives 0.79 J/m²."]}, "run_times": {"this_property": ["The learned potential PET-OMat, first guess at the structure, which DFT may not use (12 atoms): 8 s on 4 vCPUs (AMD EPYC).", "The learned potential PET-OMat, screening and relaxations of candidate slabs, 3 runs (at most 112 atoms): from 2.0 min (1 face) to 8.5 min (15 faces) on 16 vCPUs, summing to 13 min.", "r²SCAN relaxation in a fixed cell, 6 runs (cell with vacuum): from 2.1 min (48 atoms, 15 k-points, 7 steps) to 7.4 min (60 atoms, 12 k-points, 9 steps) on 16 vCPUs (Intel Xeon), summing to 23 min.", "r²SCAN single point, 9 runs: from 45 s (12 atoms, 810 k-points) to 5.2 min (60 atoms, 30 k-points, cell with vacuum) on 16 vCPUs, summing to 19 min.", "Together these used 15 vCPU-hours.", "These runs were for 6 cuts of its faces together."]}}